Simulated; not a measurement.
{"formula": "Ba3InSe4Cl", "space_group": "I4/mcm", "property": "relaxed structure and formation energy", "method": {"name": "r²SCAN+rVV10", "program": "dft", "known_error": "On compounds with a large volume per atom in our tests, it missed measured formation enthalpies by 0.06 eV per atom and volumes by 1.7% on average. Its competing phases and elements may have used any of our builds. Put on one zero, their energies agreed within 0.13 meV per atom in nine of ten, but about one magnetic run in fifty ended in another state."}, "notes": ["A learned potential took the relaxation's first steps, and DFT finished it. No distortion of lower symmetry was looked for, except any that an order of spins or orbitals brings, so the crystal may be unstable against one.", "The hull is built from a list of measured and predicted phases of these elements, in the same method. Most of those were relaxed by a learned potential and then loosely by DFT, which in a few left the potential's cell as it was.", "A label such as Ba1 counts that element's sites, in the structure's order.", "The formation energy is relative to bcc Ba, fcc In, trigonal Se and Cl₂ molecules.", "Our list of phases has no other structure of this formula, so none was compared.", "The gap in r²SCAN+rVV10 is typically 20 to 30% too narrow, by our tests."], "values": {"formation_energy_eV_per_atom": -2.063, "energy_above_hull_meV_per_atom": 0, "cohesive_energy_eV_per_atom": 4.45, "band_gap_eV": 2.81, "gap_is_direct": false, "least_direct_gap_eV": 2.86, "density_g_per_cm3": 5.3, "volume_Å3_per_atom": 30.58, "magnetic_order": "none", "dimensions_of_bonding": 3, "is_polar": false, "nearest_neighbours_Å": {"In–Se": 2.55, "Ba–Se": 3.1, "Ba–Cl": 3.24}, "neighbours": {"Ba1": "8 Se at 3.58 Å and 2 Cl at 3.79 Å", "Ba2": "6 Se (2 at 3.10 and 4 at 3.45 Å) and 2 Cl at 3.24 Å", "In": "4 Se at 2.55 Å [InSe₄ tetrahedron, angles 101 to 114°]", "Se": "1 In at 2.55 Å and 5 Ba (1 at 3.10, 2 at 3.45 and 2 at 3.58 Å)", "Cl": "6 Ba (4 at 3.24 and 2 at 3.79 Å)"}, "shortest_distances_of_other_pairs_Å": {"Ba–Ba": 3.68}, "lowest_mixture_of_other_formulas": [{"formula": "Ba2In2Se5", "space_group": "Pbca", "share_of_atoms": 0.5, "formation_energy_eV_per_atom": -1.519, "structure_is_from": "the Materials Project"}, {"formula": "BaSe", "space_group": "Fm-3m", "share_of_atoms": 0.333, "formation_energy_eV_per_atom": -2.395, "structure_is_from": "the Materials Project"}, {"formula": "BaCl2", "space_group": "Pnma", "share_of_atoms": 0.167, "formation_energy_eV_per_atom": -3.03, "structure_is_from": "the Materials Project"}], "energy_above_that_mixture_meV_per_atom": -1}, "measured": ["Measured at 153 K: a = 8.536 Å and c = 15.015 Å (Feng et al., Inorganic Chemistry, 2013; COD 4336313). The relaxed volume is 0.6% larger. In the measured cell, the relaxed fractional coordinates put every atom within 0.02 Å of its measured place.", "Measured: volume 30.39 Å³/atom (153 K, diffraction)."], "structure": {"cell": {"a": 8.527, "c": 15.142}, "sites": [["Ba", "4a", 0, 0, 0.25], ["Ba", "8h", 0.1527, 0.6527, 0], ["In", "4b", 0, 0.5, 0.25], ["Se", "16l", 0.1627, 0.6627, 0.3575], ["Cl", "4c", 0, 0, 0]], "relaxed_in": "r²SCAN+rVV10", "before_relaxation": {"source": "a measured one from the Crystallography Open Database", "space_group": "I4/mcm", "cell": {"a": 8.536, "c": 15.015}, "sites": [["Ba", "4a", 0, 0, 0.25], ["Ba", "8h", 0.1533, 0.6533, 0], ["In", "4b", 0, 0.5, 0.25], ["Se", "16l", 0.1611, 0.6611, 0.3573], ["Cl", "4c", 0, 0, 0]]}}, "notes_on_the_results": {"notes": ["Through its 8 Se and 2 Cl, Ba1 shares faces with 8 Ba, edges with 4 Ba and 4 In, and corners with 10 Ba. Through its 6 Se and 2 Cl, Ba2 shares faces with 9 Ba, edges with 2 In, and corners with 6 Ba and 2 In. Through its 4 Se, In shares edges with 8 Ba, and corners with 4 Ba.", "The relaxed crystal is itself among the listed phases, one from the Materials Project, and the Materials Project or the COD lists a sample in its space group.", "No moments survive from a start with parallel spins.", "The band gap is indirect, from Γ to the zone-boundary point k = (0, 0, 1). The least direct gap lies at the zone-boundary point k = (0, 0, 1). Here k is in the reciprocal axes of the conventional cell."]}, "run_times": {"relaxation_and_ground_state": ["r²SCAN+rVV10 single point, 2 runs (18 atoms): 26 s (16 k-points, spin-polarised) and 26 s (75 k-points) on 4 vCPUs (AMD EPYC).", "r²SCAN+rVV10 relaxation (18 atoms, 16 k-points, 5 steps): 31 s on 4 vCPUs (AMD EPYC).", "r²SCAN+rVV10 single point with band energies, 2 runs (18 atoms, 16 k-points): 10 s (bands at 13 k-points) and 18 s (bands at 37 k-points) on 16 vCPUs (AMD EPYC).", "Together these used 13 vCPU-minutes."]}}